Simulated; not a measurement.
{"formula": "CaAg3Zn8", "space_group": "P3m1", "property": "Bader charges", "method": {"name": "r²SCAN, with Bader's analysis of the density", "program": "our DFT code", "known_error": "In our tests on over 100 crystals, our DFT code's and VASP's mean charges of an element differed by 0.01 e in the median, and by about 0.3 e at most, in perchlorates, where our DFT code's match a calculation with all the electrons."}, "notes": ["Sites are numbered by element in the order of the structure's list, and are given only where an element's atoms differ by 0.05 e or more.", "A Bader charge is not an oxidation state: in a salt it's usually smaller, and in an alloy it also counts how the atoms share the space.", "Our own script averages the atoms' charges, and gives any maximum of the density on a bond between two like atoms of a non-metal or metalloid to those atoms.", "Electrons between the atoms, as in an electride, count as an atom's unless the density has a maximum there."], "structure": {"cell": {"a": 5.096, "c": 8.577}, "sites": [["Ca", "1a", 0, 0, 0], ["Ag", "1a", 0, 0, 0.3687], ["Ag", "1b", "1/3", "2/3", 0.4981], ["Ag", "1b", "1/3", "2/3", 0.8564], ["Zn", "1c", "2/3", "1/3", 0.4437], ["Zn", "1c", "2/3", "1/3", 0.9351], ["Zn", "3d", 0.4977, 0.5023, 0.2026], ["Zn", "3d", 0.8362, 0.1638, 0.684]], "relaxed_in": "r²SCAN", "starting_structure": "a calculated one from the Alexandria database"}, "values": {"mean_charges_e": {"Ca": 1.32, "Ag": -0.21, "Zn": -0.09}, "charges_of_unlike_sites_e": {"Ag1": -0.19, "Ag2": -0.09, "Ag3": -0.35, "Zn1": -0.01, "Zn2": -0.33, "Zn3": -0.11, "Zn4": -0.01}, "mean_basin_volumes_Å3": {"Ca": 12.8, "Ag": 19.7, "Zn": 15.1}}, "ground_state": {"method": "r²SCAN", "program": "our DFT code", "energy_above_hull_meV_per_atom": 72, "magnetic_order": "none"}, "run_times": {"this_property": ["Our DFT code, r²SCAN single point with Bader charges (12 atoms, 576 k-points): 54 s on 4 vCPUs (AMD EPYC)."]}}